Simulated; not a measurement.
{"formula": "Ba4As2O", "space_group": "I4/mmm", "property": "spin–orbit splittings at the band edges", "method": {"name": "r²SCAN with spin–orbit coupling", "program": "dft", "known_error": "In our tests on 11 semiconductors with no atom heavier than tellurium, r²SCAN's split-off energies were typically 5% under the measured ones (in Carrier and Wei, arXiv:cond-mat/0403409), while its gaps are usually too narrow, and its spin splittings have had only one test against measurement (Sakano et al., arXiv:1205.3005)."}, "notes": ["The bands, and so the gap, were made self-consistent with spin–orbit coupling, with no atom moved.", "The crystal has an inversion, which with time reversal keeps every level twofold, so no band's spins are split.", "Coordinates of k are in the reciprocal axes of the conventional cell."], "caution": "The crystal's structure or ground state is in some doubt; see the notes after the results.", "structure": {"cell": {"a": 5.134, "c": 17.242}, "sites": [["Ba", "4c", 0, 0.5, 0], ["Ba", "4e", 0, 0, 0.175], ["As", "4e", 0, 0, 0.364], ["O", "2a", 0, 0, 0]], "relaxed_in": "r²SCAN+rVV10", "starting_structure": "a calculated one from the Materials Project"}, "values": {"r²SCAN_gap_without_the_coupling_eV": 0.97, "r²SCAN_gap_with_the_coupling_eV": 0.89, "valence_top_at": "zone-boundary point k = (0, 0, 1)", "conduction_bottom_at": "zone-boundary point k = (0, 0, 1)", "valence_spin_splitting_meV": 0, "valence_spin_splitting_coefficient_α_eV_Å": 0, "conduction_spin_splitting_meV": 0, "conduction_spin_splitting_coefficient_α_eV_Å": 0}, "ground_state": {"method": "r²SCAN+rVV10", "program": "dft", "energy_above_hull_meV_per_atom": 0, "magnetic_order": "none"}, "notes_on_the_results": {"notes": ["Without the coupling, neither edge is a threefold level that lies clear of the other bands, so no split-off energy is given.", "The remaining notes are on the crystal's structure and ground state.", "At its size, the gap in r²SCAN+rVV10 is typically 20 to 40% too narrow, by our tests, and can be under half the real one."]}, "run_times": {"this_property": ["r²SCAN single point, 2 runs (7 atoms): 4 s (75 k-points) and 6 s (200 k-points) on 4 vCPUs (AMD EPYC).", "r²SCAN single point with band energies, 2 runs (7 atoms, 100 k-points): 5 s (bands at 3 k-points) and 9 s (bands at 60 k-points) on 4 vCPUs (AMD EPYC).", "r²SCAN+SOC single point with band energies (7 atoms, 64 k-points, with a search for the band edges): 28 s on 16 vCPUs (AMD EPYC).", "Together these used 9.1 vCPU-minutes."]}}